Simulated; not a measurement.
{"material": "amorphous SiO₂/largely crystalline HfO₂ with an oxide layer of 75% Ag and 25% C", "family": "dipole layers between amorphous silica and largely crystalline hafnia", "design": {"dopant": "C", "codopant": "Ag", "share": 75}, "added_cations_1e14_per_cm2": {"Ag": 5.44, "C": 1.81}, "method": "Learned potentials made this structure. NEP89 quenched the two films, and PET-MAD relaxed them, and then, with every mass set to 25 u, melted the middle of the stack at 5000 K, held it at 3200 K for 4.5 ps, cooled it to 1400 K in 9 ps and then to 100 K, and relaxed it. r²SCAN at 500 eV (PAW, Γ point, dipole correction) then relaxed it for up to 12 steps, towards 0.12 eV/Å. Atoms tagged 0 stayed where the potentials put them, and those tagged 2 moved as one body. The undoped stacks' and crystalline oxides' values were calculated beforehand in the DFT code, with the same PAW files. A threshold shift is the vacuum step of a blank, which is the same stack with a layer of HfO₂, less this stack's. In trials with C alone, no chain of bonds joined the silica to the hafnia in 12 of 16 cells. The shift of such a cell is that of two separate faces with the oxide between them, and not of a bonded gate stack. About half of the carbon was free CO₂.", "check_against_measurements": "This method missed its check: for six elements, differences between mean shifts were 0.32 V off, where 0.25 was allowed and predicting no change gives 0.44. That supports a large change's direction, and not its size. The other quantities are unchecked. No measured shift was compared for Ag. No measured shift was compared for C.", "limits": "There is no silicon channel, gate metal or fixed charge, and the layer was put at the interface by hand. The potentials have no explicit long-range electrostatics. PET-MAD's energies favour large dipoles more than r²SCAN's do, so it probably exaggerates differences between layers. The slab's free faces can set its gap. The melt's height is fixed by an assumed volume for each oxide, which the added thickness mostly repeats.", "note": "This is one small glass. Its step scatters from glass to glass by 0.6 to 1.2 V, depending on the layer, so only the mean of many is a prediction. A state's shares are as the DFT code divides it among the atoms, and another division would give other shares.", "zero_of_the_shifts": "The blank only adds HfO₂ to HfO₂, which should shift nothing, yet its vacuum step lies 0.26 ± 0.05 V from that of the stack with no layer, for an unknown cause. So the zero of these shifts is unsure by about that much, and those from the blank were mostly more negative than the measured ones.", "threshold_shift_of_all_cells_V": {"mean": -0.906, "standard_error": 0.093, "cells": 125, "mean_from_the_stack_with_no_layer": -0.631}, "r2SCAN": {"vacuum_step_hafnia_less_silica_eV": -0.695, "slab_gap_eV": 2.763, "highest_filled_state_shares": {"Si": 0.02, "O": 0.44, "Hf": 0.01, "Ag": 0.53, "C": 0.0}, "lowest_empty_state_shares": {"Si": 0.05, "O": 0.5, "Hf": 0.03, "Ag": 0.38, "C": 0.04}, "threshold_shift_V": -1.388, "largest_force_left_eV_per_angstrom": 0.095, "dopants": {"Ag": {"effective_coordination_number": 3.63, "oxygen_bond_angstrom": 2.377, "share_of_its_oxygens_on_Si": 0.55, "share_of_its_oxygens_on_Hf": 0.55}, "C": {"effective_coordination_number": 2.32, "oxygen_bond_angstrom": 1.212, "share_of_its_oxygens_on_Si": 0.2, "share_of_its_oxygens_on_Hf": 0.2}}, "Si_O_Si_bridges": 43, "oxygens_on_one_Si": 10, "O_O_bonds": 0}, "structure_from_the_learned_potentials": {"cell_angstrom": [10.5, 10.5, 29.0], "elements": "Si Si Si O O Si O Si O O O O O Si O Si O Si O O O Si O O Si O O O O O Si Si Si O Si Si O Si O O O O Si O Si O O O O O Si Si O O O Si Si O O O Si O O Si O O O O O O O O Hf O O O Hf O O O O O O O O O O O Hf Hf O O O O Hf O Hf Hf Hf Hf Hf O O O O Hf O Hf O Hf Hf O O O O Hf O O Hf O Hf Hf Hf O O Hf Hf O Hf Hf O O O O Hf O O O O O O O O O O Ag Ag O O Ag Ag Ag C O O C O Ag O", "tags": "100000100111101010100010000011111100110000011010001111111110111101101000122212212212222111111221112121211212122211211122211221112212212111221221111111111111111", "positions_angstrom": [[7.683, 6.122, 13.28], [4.351, 6.326, 8.944], [2.448, 8.462, 8.096], [2.838, 4.144, 6.256], [7.627, 9.33, 5.398], [5.653, 1.527, 7.845], [5.12, 0.778, 9.154], [7.677, 0.293, 6.092], [6.146, 0.677, 6.526], [4.38, 4.326, 12.569], [8.552, 7.415, 13.692], [8.569, 5.211, 12.272], [6.202, 6.384, 12.561], [7.079, 5.138, 6.198], [2.789, 5.542, 15.637], [1.261, 4.443, 6.505], [4.314, 6.097, 10.597], [0.442, 7.311, 6.446], [4.294, 9.916, 11.249], [1.574, 8.473, 6.712], [0.241, 3.421, 5.704], [9.214, 2.897, 6.02], [9.237, 4.178, 9.902], [8.537, 1.519, 5.361], [8.112, 7.9, 6.028], [5.745, 7.101, 8.786], [7.882, 7.853, 7.649], [10.353, 6.924, 7.897], [1.273, 3.954, 10.75], [0.086, 10.419, 11.697], [0.039, 7.618, 9.394], [9.243, 10.17, 10.787], [8.102, 4.979, 10.725], [0.267, 6.234, 10.213], [7.291, 6.694, 8.638], [4.309, 4.074, 6.934], [8.005, 10.138, 11.803], [9.775, 7.89, 14.731], [3.362, 9.729, 8.444], [4.557, 2.524, 7.246], [8.149, 4.062, 5.636], [8.451, 0.153, 7.51], [8.473, 1.536, 8.378], [9.501, 8.739, 9.97], [3.832, 0.07, 9.76], [7.405, 5.312, 7.79], [1.456, 8.411, 9.368], [3.285, 7.091, 8.01], [7.002, 2.208, 8.448], [9.685, 7.836, 5.594], [3.315, 0.549, 12.077], [3.814, 3.198, 13.685], [7.981, 6.484, 10.063], [6.525, 4.48, 10.838], [0.369, 1.332, 13.924], [1.245, 5.857, 16.045], [0.656, 10.399, 13.232], [9.097, 0.983, 9.786], [0.397, 4.467, 16.178], [4.376, 4.826, 8.368], [5.296, 5.272, 11.635], [7.327, 5.347, 14.688], [2.278, 10.244, 13.008], [0.356, 4.65, 9.663], [0.984, 4.418, 8.125], [2.769, 1.035, 10.567], [4.692, 3.443, 15.031], [9.368, 2.627, 7.618], [2.254, 3.273, 14.12], [7.318, 6.586, 5.463], [1.026, 5.926, 5.868], [5.529, 4.662, 6.008], [1.244, 9.882, 19.597], [3.734, 6.385, 21.816], [6.222, 1.138, 23.575], [3.735, 9.884, 21.818], [6.257, 3.018, 19.457], [6.264, 6.385, 21.618], [1.017, 6.381, 21.639], [7.18, 7.808, 18.665], [6.221, 4.636, 23.573], [3.422, 1.131, 23.636], [5.403, 1.144, 19.907], [8.662, 8.132, 23.639], [0.976, 4.631, 23.596], [6.222, 8.141, 23.568], [8.991, 2.878, 21.824], [10.369, 1.031, 20.01], [6.1, 9.746, 19.338], [9.408, 1.092, 18.156], [5.069, 8.108, 20.01], [10.202, 8.214, 19.983], [9.032, 8.183, 16.133], [6.264, 9.892, 21.614], [2.273, 6.382, 23.219], [8.013, 4.249, 16.456], [1.057, 6.489, 19.394], [9.145, 4.381, 18.238], [10.109, 1.13, 22.119], [1.027, 2.396, 15.84], [7.514, 9.883, 23.203], [2.229, 8.169, 19.513], [1.018, 9.883, 21.638], [5.027, 4.566, 20.032], [2.444, 1.123, 19.279], [2.273, 2.88, 23.219], [0.137, 2.854, 18.103], [10.106, 4.629, 22.121], [7.943, 10.168, 18.541], [7.514, 6.382, 23.206], [2.273, 9.882, 23.219], [8.991, 9.88, 21.822], [8.116, 3.258, 14.436], [2.43, 0.995, 16.264], [6.266, 2.881, 21.616], [1.481, 3.157, 19.534], [4.809, 10.044, 17.826], [0.058, 9.813, 17.983], [7.514, 2.879, 23.205], [3.422, 8.132, 23.635], [4.853, 4.634, 22.1], [4.058, 4.385, 16.694], [5.956, 6.299, 19.418], [1.018, 2.876, 21.637], [3.737, 2.883, 21.82], [9.093, 8.312, 18.187], [3.707, 1.274, 17.727], [5.053, 5.928, 17.601], [4.852, 8.136, 22.097], [4.854, 1.134, 22.099], [2.299, 4.922, 19.48], [0.977, 8.133, 23.596], [8.66, 4.629, 23.637], [0.425, 6.718, 14.847], [10.107, 8.132, 22.121], [9.64, 6.336, 18.274], [7.414, 4.888, 19.195], [2.616, 3.209, 17.456], [0.978, 1.134, 23.596], [8.664, 1.128, 23.638], [10.326, 4.531, 19.979], [8.992, 6.382, 21.827], [3.42, 4.634, 23.634], [6.592, 0.652, 15.516], [8.068, 2.525, 18.72], [6.713, 6.97, 16.354], [0.537, 2.556, 12.116], [5.136, 2.806, 17.771], [0.01, 9.169, 14.063], [6.3, 8.781, 11.737], [3.614, 7.959, 17.675], [1.248, 5.144, 12.838], [7.877, 4.168, 15.204], [4.058, 1.726, 12.906], [1.438, 6.778, 17.371], [6.162, 10.105, 15.302], [9.847, 1.425, 16.268], [8.372, 1.188, 13.465], [5.748, 9.042, 15.054]]}, "structure_after_r2SCAN": {"cell_angstrom": [10.5, 10.5, 29.0], "elements": "Si Si Si O O Si O Si O O O O O Si O Si O Si O O O Si O O Si O O O O O Si Si Si O Si Si O Si O O O O Si O Si O O O O O Si Si O O O Si Si O O O Si O O Si O O O O O O O O Hf O O O Hf O O O O O O O O O O O Hf Hf O O O O Hf O Hf Hf Hf Hf Hf O O O O Hf O Hf O Hf Hf O O O O Hf O O Hf O Hf Hf Hf O O Hf Hf O Hf Hf O O O O Hf O O O O O O O O O O Ag Ag O O Ag Ag Ag C O O C O Ag O", "tags": "100000100111101010100010000011111100110000011010001111111110111101101000122212212212222111111221112121211212122211211122211221112212212111221221111111111111111", "positions_angstrom": [[7.662, 5.916, 13.087], [4.351, 6.326, 8.944], [2.448, 8.462, 8.096], [2.838, 4.144, 6.256], [7.627, 9.33, 5.398], [5.653, 1.527, 7.845], [5.156, 0.749, 9.146], [7.677, 0.293, 6.092], [6.146, 0.677, 6.526], [4.354, 3.995, 12.251], [8.455, 7.303, 13.291], [8.534, 4.971, 12.121], [6.139, 6.101, 12.48], [7.079, 5.138, 6.198], [2.634, 5.309, 15.134], [1.261, 4.443, 6.505], [4.287, 6.038, 10.57], [0.442, 7.311, 6.446], [4.352, 9.715, 11.144], [1.574, 8.473, 6.712], [0.241, 3.421, 5.704], [9.214, 2.897, 6.02], [9.255, 4.129, 9.764], [8.537, 1.519, 5.361], [8.112, 7.9, 6.028], [5.745, 7.101, 8.786], [7.882, 7.853, 7.649], [10.353, 6.924, 7.897], [1.305, 3.909, 10.671], [0.189, 10.253, 11.474], [0.043, 7.589, 9.389], [9.253, 10.109, 10.708], [8.074, 4.86, 10.576], [0.256, 6.206, 10.206], [7.291, 6.694, 8.638], [4.309, 4.074, 6.934], [8.069, 10.051, 11.77], [9.669, 7.694, 14.358], [3.362, 9.729, 8.444], [4.557, 2.524, 7.246], [8.149, 4.062, 5.636], [8.451, 0.153, 7.51], [8.473, 1.536, 8.378], [9.452, 8.694, 9.856], [3.888, 0.011, 9.744], [7.405, 5.312, 7.79], [1.46, 8.384, 9.369], [3.285, 7.091, 8.01], [7.002, 2.208, 8.448], [9.685, 7.836, 5.594], [3.401, 0.298, 12.044], [3.905, 2.919, 13.452], [7.981, 6.428, 10.049], [6.495, 4.373, 10.595], [0.424, 1.123, 13.651], [1.08, 5.563, 15.566], [0.705, 10.176, 13.011], [9.096, 0.969, 9.772], [0.289, 4.147, 15.606], [4.376, 4.826, 8.368], [5.272, 5.07, 11.474], [7.513, 5.235, 14.571], [2.33, 9.969, 12.9], [0.355, 4.638, 9.638], [0.984, 4.418, 8.125], [2.844, 0.934, 10.603], [4.786, 3.357, 14.733], [9.368, 2.627, 7.618], [2.362, 2.899, 13.915], [7.318, 6.586, 5.463], [1.026, 5.926, 5.868], [5.529, 4.662, 6.008], [1.002, 9.551, 19.124], [3.46, 6.036, 21.329], [5.947, 0.79, 23.088], [3.46, 9.536, 21.331], [6.013, 2.684, 18.999], [5.989, 6.037, 21.131], [0.742, 6.032, 21.152], [6.928, 7.462, 18.207], [5.946, 4.288, 23.086], [3.147, 0.782, 23.149], [5.102, 0.793, 19.391], [8.387, 7.784, 23.152], [0.701, 4.283, 23.108], [5.947, 7.793, 23.081], [8.716, 2.529, 21.337], [10.122, 0.722, 19.514], [5.85, 9.388, 18.862], [9.139, 0.747, 17.671], [4.796, 7.774, 19.52], [9.941, 7.867, 19.51], [8.863, 7.941, 15.724], [5.989, 9.543, 21.127], [1.998, 6.034, 22.732], [7.829, 3.669, 16.069], [0.82, 6.145, 18.933], [8.864, 4.044, 17.837], [9.834, 0.781, 21.632], [0.892, 2.092, 15.502], [7.24, 9.534, 22.716], [1.966, 7.832, 19.058], [0.743, 9.534, 21.151], [4.759, 4.226, 19.548], [2.209, 0.784, 18.877], [1.998, 2.532, 22.731], [-0.098, 2.52, 17.577], [9.831, 4.281, 21.634], [7.68, 9.826, 18.047], [7.239, 6.034, 22.718], [1.998, 9.534, 22.732], [8.716, 9.532, 21.335], [7.642, 3.077, 13.913], [2.227, 0.614, 15.945], [5.991, 2.532, 21.129], [1.213, 2.783, 19.063], [4.582, 9.679, 17.333], [-0.195, 9.49, 17.53], [7.239, 2.531, 22.718], [3.147, 7.784, 23.148], [4.578, 4.286, 21.612], [3.83, 4.105, 16.3], [5.678, 5.97, 18.966], [0.744, 2.528, 21.15], [3.462, 2.535, 21.333], [8.845, 7.976, 17.745], [3.525, 0.945, 17.366], [4.774, 5.647, 17.164], [4.577, 7.787, 21.61], [4.579, 0.786, 21.612], [2.022, 4.56, 19.03], [0.702, 7.785, 23.109], [8.385, 4.281, 23.15], [0.264, 6.482, 14.438], [9.832, 7.784, 21.634], [9.407, 5.985, 17.788], [7.137, 4.553, 18.731], [2.397, 2.869, 17.048], [0.703, 0.785, 23.109], [8.389, 0.78, 23.15], [10.062, 4.164, 19.514], [8.717, 6.033, 21.34], [3.146, 4.285, 23.147], [6.15, 0.428, 15.188], [7.841, 2.169, 18.349], [6.339, 6.819, 15.92], [0.532, 2.417, 11.91], [4.906, 2.5, 17.328], [-0.012, 8.966, 13.795], [6.418, 8.653, 11.628], [3.248, 7.777, 17.045], [1.523, 4.937, 12.724], [7.673, 3.867, 14.835], [4.25, 1.392, 12.87], [1.252, 6.426, 16.929], [5.812, 9.869, 14.864], [9.574, 1.118, 15.773], [8.418, 0.831, 13.697], [5.501, 8.804, 14.493]]}, "run_times": ["melt and quench of 2 cells with the learned potential PET-MAD, 64 runs (159 atoms): 2,135 to 7,452 s each on 4 vCPUs (AMD EPYC, Intel Xeon).", "r²SCAN relaxation, 126 runs (159 atoms): 114 to 886 s each on 16 vCPUs (AMD EPYC, Intel Xeon).", "HSE06 single point, 4 runs (159 atoms): 567 to 666 s each on 16 vCPUs (AMD EPYC, Intel Xeon)."]}